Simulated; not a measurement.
{"formula": "Eu2O2(SO4)", "space_group": "C2/c", "property": "electric field gradients and quadrupole couplings", "method": {"name": "r²SCAN", "program": "dft", "known_error": "In our tests on 74 crystals, none a known magnet or with a U, 83 quadrupole couplings lay typically 10% from the measured ones, but small ones can be far off, and in four salts with nearly degenerate d orbitals Fe's Mössbauer splittings were mostly 1.6 to 3 times too large."}, "notes": ["The gradients are for atoms at rest. Vzz is the tensor's principal value of largest size. A coupling is the size of eQVzz/h, for the isotope's tabulated quadrupole moment Q (Stone, IAEA, INDC(NDS)-0833, 2021). A site's number counts its element's sites in the structure's order.", "Spin–orbit coupling is left out, which can move the gradients at and beside Eu. In our tests it moved some heavy elements' by next to nothing, and Bi's in Bi₂Se₃ by over half.", "The gradients are those of the magnetic state, whose order, uneven filling of the orbitals or slight distortion can give a site a gradient or an asymmetry that the structure's symmetry forbids. Where it makes a site's atoms differ, the largest is given. An NQR line leaves out the hyperfine field of that order, which would split it.", "The remaining notes are on the crystal's structure and ground state.", "r²SCAN can make the volume of a compound of divalent Eu 5% too small. It also binds trivalent Eu too weakly, by about 0.6 eV for each Eu atom beyond its usual error, in our test against measurement.", "r²SCAN can choose the wrong magnetic order in a metal."], "caution": "Some of these results are doubtful; see the notes after them.", "values": {"sites": {"Eu": {"Vzz_1e21_V_per_m2": null}, "S": {"Vzz_1e21_V_per_m2": 0.81, "asymmetry": 0.02, "isotope": "33S", "quadrupole_coupling_size_MHz": 1.35, "highest_NQR_line_MHz": 0.677}, "O1": {"Vzz_1e21_V_per_m2": 13.2, "asymmetry": 0.33, "Vzz_axis": "towards a neighbouring S", "isotope": "17O", "quadrupole_coupling_size_MHz": 8.16, "highest_NQR_line_MHz": 2.4}, "O2": {"Vzz_1e21_V_per_m2": 13.0, "asymmetry": 0.07, "Vzz_axis": "towards a neighbouring S", "isotope": "17O", "quadrupole_coupling_size_MHz": 8.06, "highest_NQR_line_MHz": 2.42}, "O3": {"Vzz_1e21_V_per_m2": -2.25, "asymmetry": 0.42, "Vzz_axis": "at 53° to its shortest bond (to Eu)", "isotope": "17O", "quadrupole_coupling_size_MHz": 1.39, "highest_NQR_line_MHz": 0.405}}}, "structure": {"cell": {"a": 13.846, "b": 4.181, "c": 8.109, "beta": 107.41}, "sites": [["Eu", "8f", 0.1682, 0.0098, 0.0835], ["S", "4e", 0, 0.4477, 0.25], ["O", "8f", 0.0008, 0.2378, 0.3984], ["O", "8f", 0.0921, 0.3543, 0.7955], ["O", "8f", 0.2459, 0.4813, 0.6229]], "relaxed_in": "r²SCAN", "starting_structure": "a measured one from the Crystallography Open Database"}, "ground_state": {"method": "r²SCAN", "program": "dft", "energy_above_hull_meV_per_atom": 0, "magnetic_order": "ferromagnetic", "kind_of_order_is_decided_in_this_method": false}, "notes_on_the_results": {"notes": ["In 10²¹ V/m², Vzz comes out as +6.23 (asymmetry 0.50) at Eu. That isn't given as a value, since the f shell isn't half full, and this calculation can't be relied on for which of its orbitals are filled.", "By Löwdin's projections, O1's p orbital along the axis of Vzz holds 1.44 electrons, and the two across it 1.77 each on average; O2's p orbital along the axis of Vzz holds 1.43 electrons, and the two across it 1.77 each on average; O3's p orbital along the axis of Vzz holds 1.68 electrons, and the two across it 1.61 each on average. These counts move charge from anions to cations, so they compare only between sites with like neighbours, and to about 0.03 electron. In our tests such counts followed large changes of a gradient, but not always those of about 10%.", "At S, a coarser mesh of k-points may change the gradient by up to a quarter, or by 0.04 × 10²¹ V/m² where it is small.", "The remaining notes are on the crystal's structure and ground state.", "Its Eu has a moment of about 6 μB, which marks it as trivalent, or nearly so. The real trivalent ion has no moment in its ground state, since its orbital moment, which is left out here, cancels its spin. r²SCAN also puts its one empty majority-spin 4f level at or just above the Fermi level, which closes any real gap or makes it far too narrow.", "The magnetic order is undecided, since the lowest states are too close to rank with confidence.", "r²SCAN puts europium's filled 4f states too high, which often closes a gap, and then makes its magnetic order unreliable. In that functional the crystal's electrons nearly fill whole bands, so the real one may well be a semiconductor."]}, "run_times": {"this_property": ["r²SCAN single point with electric field gradients, 2 runs (18 atoms, spin-polarised): 2.1 min (432 k-points) and 4.3 min (972 k-points) on 16 vCPUs (AMD EPYC).", "r²SCAN single point (18 atoms, 432 k-points, spin-polarised): 1.7 min on 16 vCPUs (AMD EPYC).", "Together these used 2.2 vCPU-hours."]}}